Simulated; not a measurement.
{"formula": "BaCu8P4", "space_group": "I4/m", "property": "surface energy and work function", "of": {"face": "(3 5 0)", "terminations": ["BaCu2 (out of BaCu4), with 2 P (out of Cu2P2) at 0.22 Å, 2 Cu (out of Cu2P2) at 1.46 Å, BaCu2 (out of BaCu4) at 1.74 Å and Cu2P2 at 1.96 Å beneath it as cut", "2 Cu (out of BaCu4), with 2 P (out of Cu2P2) at 0.21 Å, 2 Cu (out of Cu2P2) at 1.44 Å, 2 Cu (out of BaCu4) at 1.74 Å and Cu2P2 at 1.95 Å beneath it as cut"]}, "method": {"name": "r²SCAN on a slab", "program": "dft", "known_error": "In our r²SCAN tests, work functions were 0.2 eV too low on average and up to 0.7 (37 faces of 16 crystals), and five elements' mean surface energies within 21% of measurement; compounds' are untested."}, "notes": ["The surface stress is rough: in our test on one face of a metal, it went from 0.8 to 1.9 N/m with the mesh and the thickness.", "The cut isn't flat, but goes round some atoms.", "The slab's two sides differ, so its energy and stress are their means, and any pair of numbers is in the order of the terminations.", "The slab is bare and stoichiometric. A learned potential (PET-OMat) chose its cut and starting positions, from which r²SCAN relaxed it, with its middle held. A reconstruction may have been missed, and no other thickness was tried."], "values": {"mean_surface_energy_J_per_m2": 1.22, "work_function_eV": [3.15, 4.58], "mean_tensile_surface_stress_averaged_over_directions_N_per_m": -0.1, "outer_atoms_move_out_from_slab_middle_A": [{"Ba": -0.53, "Cu": -0.26}, {"Cu": {"least": -0.34, "greatest": -0.23}}]}, "structure": {"cell": {"a": 10.145, "c": 3.835}, "sites": [["Ba", "2a", 0, 0, 0], ["Cu", "8h", 0.0128, 0.3664, 0], ["Cu", "8h", 0.2286, 0.6604, 0], ["P", "8h", 0.233, 0.4235, 0]], "relaxed_in": "r²SCAN", "starting_structure": "a measured one from the Crystallography Open Database", "slab": {"atoms": 78, "thickness_A": 10.4, "surface_cell": {"a": 3.84, "b": 29.64, "gamma": 86.3}}}, "ground_state": {"method": "r²SCAN", "program": "dft", "energy_above_hull_meV_per_atom": 0, "magnetic_order": "none"}, "notes_on_the_results": {"notes": ["The cut breaks 14.1 Ba–P (3.41 Å), 14.1 Cu–Cu (2.62 to 2.72 Å) and 8.8 Cu–P (2.25 to 2.40 Å) bonds per nm², for the two new faces together.", "Another cut of this face gives 1.26 J/m²."]}, "run_times": {"this_property": ["The learned potential PET-OMat, first guess at the structure, which DFT may not use (13 atoms): 7 s on 4 vCPUs (Intel Xeon).", "The learned potential PET-OMat, screening and relaxations of candidate slabs, 4 runs (at most 112 atoms): from 61 s (1 face) to 9.0 min (15 faces) on 16 vCPUs (AMD EPYC), summing to 14 min.", "r²SCAN relaxation in a fixed cell, 4 runs (cell with vacuum): from 81 s (78 atoms, 16 k-points, 5 steps) to 6.7 min (78 atoms, 20 k-points, 7 steps) on 16 vCPUs (AMD EPYC), summing to 13 min.", "r²SCAN single point, 5 runs: from 85 s (78 atoms, 36 k-points, cell with vacuum) to 5.0 min (78 atoms, 30 k-points, cell with vacuum) on 16 vCPUs (AMD EPYC), summing to 13 min.", "r²SCAN single point (13 atoms, 1,260 k-points): 3.5 min on 4 vCPUs (Intel Xeon Platinum 8488C).", "r²SCAN single point (13 atoms, 1,224 k-points): 1.9 min on 16 vCPUs (AMD EPYC).", "Together these used 11 vCPU-hours.", "These runs were for 4 cuts of its faces together."]}}